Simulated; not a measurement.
{"conductor": "PtAl (B20)", "space_group": "P2_13 (198)", "shape": "a free-standing (100) film with both faces ending in Al and Pt that, as cut, lies 0.92 Å above the next layer, of Al and Pt", "atoms_in_the_bare_cut's_repeat": "Al12Pt12", "nominal_thickness_nm_at_r²SCAN's_lattice": 1.46, "series": ["The (100) films of PtAl (B20) with both faces ending in Al and Pt that, as cut, lies 0.92 Å above the next layer, of Al and Pt"], "about": "The ballistic conductance counts the channels that are open along the current, with the atoms at rest. It's the most that this perfect periodic structure could pass, with ideal contacts, and isn't a resistivity: a real line conducts far less once it's longer than a mean free path, and roughness can scatter its surface's states most.", "method": "Plane-wave PAW DFT in VASP, in r²SCAN, PBEsol, RPBE and PBEsol+SOC, at 450 eV, with the datasets Al and Pt, about 15 Å of vacuum and no dipole correction. The structure is r²SCAN's, and in PBEsol and RPBE it's scaled evenly to that method's own bulk volume, without being relaxed again. PBEsol+SOC adds spin–orbit coupling to PBEsol's converged potential, without further self-consistency. The self-consistent run, which gives the work function, has a Gaussian smearing of 0.06 eV, and k-points that span 60 Å or more. In its fixed potential we took the bands and their slopes at 144 k-points in r²SCAN. Our own script then continued each level linearly across its cell of that mesh, found the chemical potential at 300 K, and averaged the number of open channels over the electrons' energies. The bulk's values are calculated likewise, along the same direction. The nominal thickness is that of a layer that holds the conductor's atoms at the bulk's mean volume for an atom. The excess energy is at 0 K, over as much of the bulk crystal as its atoms make. 1 fΩ m² is 10⁻¹⁵ Ω m², and one quantum is 77.5 µS.", "structure_found_by": "It's a flat cut through the crystal. It keeps r²SCAN's bulk lattice along its plane, in the shortest repeat. PBEsol relaxed all its atoms, both as cut and from a shaken start with no symmetry. The shaken one ended no lower, to within 8 meV, so r²SCAN then relaxed the other. Longer repeats and other packings weren't searched, so it needn't be the lowest form, and a real film might reconstruct or break up. r²SCAN's relaxation has 0.1 eV of smearing, and k-points that span 40 Å or more. With those it also tried a start with parallel moments and one with mixed signs. No moment of 0.1 μB stayed that lowers the cell by 3 meV, so the final runs start with no spin.", "tests": "Our sums gave free electrons' exact conductance within 1% in one, two and three dimensions, but they can miscount at a node or a small gap, usually upwards, unless the mesh there is very fine. Several metals' bulk conductances are within about 1% of those that a second code, our DFT code, gave by another method, and CoSi's and CuAl2's within 3%. A finer mesh moved most tested bulks' by at most about 1%. In seven films, of Cu, Ru, Mo, NiAl, MoP, CoSi and NbAs, a cutoff of 600 eV, 5 Å more vacuum, denser k-points or a finer mesh for the bands moved r²SCAN's conductance by at most 1.1%, its excess energy by 0.4% and its work function by 0.03 eV (0.7%). ", "lab_check": "The conductance hasn't been checked against measurements. The work functions missed our check, on 24 clean faces of ten elements, in films of 1.5 nm or more, against Derry, Kern and Worth's recommended values (as arXiv:1902.07811 quotes them). On average r²SCAN's were 0.28 eV (5.9%) off, PBEsol's 0.20 eV (4.2%) and RPBE's 0.41 eV (8.7%), mostly too low, where our mark was 5%. Their changes between faces were 38 to 43% off, against a mark of 35%, though about 89% had the right sign.", "results": {"r²SCAN": {"ballistic_conductance_along": {"[010]": {"in_quanta_of_2e2_over_h_per_nm_of_width": 4.88, "per_area_of_the_cross_section_per_fOhm_m2": 0.258, "the_bulk's_per_fOhm_m2": 0.202, "over_the_bulk's": 1.28, "quanta_with_the_chemical_potential_shifted_by_eV": {"-0.2": 4.88, "-0.1": 5.36, "+0.1": 5.33, "+0.2": 6.13}, "conductivity_over_the_bulk's_if_all_states_had_one_lifetime": 1.17}, "[001]": {"in_quanta_of_2e2_over_h_per_nm_of_width": 4.6, "per_area_of_the_cross_section_per_fOhm_m2": 0.243, "the_bulk's_per_fOhm_m2": 0.202, "over_the_bulk's": 1.2, "quanta_with_the_chemical_potential_shifted_by_eV": {"-0.2": 4.61, "-0.1": 5.03, "+0.1": 4.9, "+0.2": 5.86}, "conductivity_over_the_bulk's_if_all_states_had_one_lifetime": 1.22}}, "density_of_states_at_the_chemical_potential_per_eV_and_atom_of_the_conductor": 0.174, "the_bulk's_density_of_states": 0.136, "work_function_eV": 4.49, "excess_energy_eV_per_atom": 0.192, "excess_energy_per_nominal_surface_J_m2": 1.55}, "PBEsol": {"lengths_scaled_by": 0.9981, "ballistic_conductance_along": {"[010]": {"in_quanta_of_2e2_over_h_per_nm_of_width": 5.0, "per_area_of_the_cross_section_per_fOhm_m2": 0.265, "the_bulk's_per_fOhm_m2": 0.209, "over_the_bulk's": 1.27, "quanta_with_the_chemical_potential_shifted_by_eV": {"-0.2": 4.93, "-0.1": 5.48, "+0.1": 5.52, "+0.2": 6.44}, "conductivity_over_the_bulk's_if_all_states_had_one_lifetime": 1.15}, "[001]": {"in_quanta_of_2e2_over_h_per_nm_of_width": 4.7, "per_area_of_the_cross_section_per_fOhm_m2": 0.25, "the_bulk's_per_fOhm_m2": 0.209, "over_the_bulk's": 1.2, "quanta_with_the_chemical_potential_shifted_by_eV": {"-0.2": 4.68, "-0.1": 5.11, "+0.1": 5.09, "+0.2": 6.03}, "conductivity_over_the_bulk's_if_all_states_had_one_lifetime": 1.2}}, "density_of_states_at_the_chemical_potential_per_eV_and_atom_of_the_conductor": 0.189, "the_bulk's_density_of_states": 0.149, "work_function_eV": 4.53, "excess_energy_eV_per_atom": 0.204, "excess_energy_per_nominal_surface_J_m2": 1.66}, "RPBE": {"lengths_scaled_by": 1.0133, "ballistic_conductance_along": {"[010]": {"in_quanta_of_2e2_over_h_per_nm_of_width": 5.02, "per_area_of_the_cross_section_per_fOhm_m2": 0.262, "the_bulk's_per_fOhm_m2": 0.232, "over_the_bulk's": 1.13, "quanta_with_the_chemical_potential_shifted_by_eV": {"-0.2": 5.19, "-0.1": 5.62, "+0.1": 5.62, "+0.2": 6.45}, "conductivity_over_the_bulk's_if_all_states_had_one_lifetime": 1.07}, "[001]": {"in_quanta_of_2e2_over_h_per_nm_of_width": 4.94, "per_area_of_the_cross_section_per_fOhm_m2": 0.258, "the_bulk's_per_fOhm_m2": 0.232, "over_the_bulk's": 1.11, "quanta_with_the_chemical_potential_shifted_by_eV": {"-0.2": 4.88, "-0.1": 5.27, "+0.1": 5.26, "+0.2": 6.16}, "conductivity_over_the_bulk's_if_all_states_had_one_lifetime": 1.15}}, "density_of_states_at_the_chemical_potential_per_eV_and_atom_of_the_conductor": 0.199, "the_bulk's_density_of_states": 0.185, "work_function_eV": 4.35, "excess_energy_eV_per_atom": 0.157, "excess_energy_per_nominal_surface_J_m2": 1.23}, "PBEsol+SOC": {"lengths_scaled_by": 0.9981, "ballistic_conductance_along": {"[010]": {"in_quanta_of_2e2_over_h_per_nm_of_width": 4.82, "per_area_of_the_cross_section_per_fOhm_m2": 0.256, "the_bulk's_per_fOhm_m2": 0.198, "over_the_bulk's": 1.29, "quanta_with_the_chemical_potential_shifted_by_eV": {"-0.2": 4.44, "-0.1": 4.9, "+0.1": 4.96, "+0.2": 5.7}, "conductivity_over_the_bulk's_if_all_states_had_one_lifetime": 1.19}, "[001]": {"in_quanta_of_2e2_over_h_per_nm_of_width": 4.57, "per_area_of_the_cross_section_per_fOhm_m2": 0.242, "the_bulk's_per_fOhm_m2": 0.198, "over_the_bulk's": 1.23, "quanta_with_the_chemical_potential_shifted_by_eV": {"-0.2": 4.09, "-0.1": 4.54, "+0.1": 4.75, "+0.2": 5.36}, "conductivity_over_the_bulk's_if_all_states_had_one_lifetime": 1.21}}, "density_of_states_at_the_chemical_potential_per_eV_and_atom_of_the_conductor": 0.214, "the_bulk's_density_of_states": 0.167}}, "agreement_on_the_conductance_per_area": {"[010]": {"range_across_methods_as_percent_of_their_mean": 4, "it_is": "above the bulk's in every method"}, "[001]": {"range_across_methods_as_percent_of_their_mean": 6, "it_is": "above the bulk's in every method"}}, "inside_the_film": {"about": "In r²SCAN. The shares of the conductance along [010] weigh each state by its projections on the atoms' spheres, which favour d orbitals.", "layers": 12, "spacings_of_the_top_layers_in_the_bulk_and_here_A": [[0.923, 0.728], [1.516, 1.62], [0.923, 0.856]], "percent_of_the_conductance_by_layer_from_the_top": [["AlPt", 11.4], ["AlPt", 11.4], ["AlPt", 6.9], ["AlPt", 7.7], ["AlPt", 6.3], ["AlPt", 6.3], ["AlPt", 6.3], ["AlPt", 6.3], ["AlPt", 7.7], ["AlPt", 6.9], ["AlPt", 11.4], ["AlPt", 11.4]]}, "structure_in_r²SCAN": {"repeat_A": [[4.8774, 0.0, 0.0], [0.0, 4.8774, 0.0]], "currents'_directions": {"[010]": [1.0, 0.0, 0.0], "[001]": [0.0, 1.0, 0.0]}, "atoms_A": [["Pt", 5.657, 5.641, 7.647], ["Al", 6.539, 8.015, 7.622], ["Al", 8.083, 5.667, 8.311], ["Pt", 4.093, 8.108, 8.414], ["Pt", 6.573, 4.118, 10.003], ["Al", 5.614, 6.58, 9.962], ["Al", 4.125, 4.119, 10.841], ["Pt", 8.064, 6.543, 10.834], ["Pt", 5.639, 5.644, 12.387], ["Al", 6.57, 8.071, 12.394], ["Al", 8.078, 5.631, 13.276], ["Pt", 4.126, 8.071, 13.277], ["Pt", 6.565, 4.123, 14.823], ["Al", 5.639, 6.562, 14.824], ["Al", 4.131, 4.122, 15.706], ["Pt", 8.077, 6.55, 15.713], ["Pt", 5.625, 5.65, 17.266], ["Al", 6.563, 8.074, 17.259], ["Al", 8.053, 5.614, 18.138], ["Pt", 4.135, 8.076, 18.097], ["Pt", 6.532, 4.085, 19.686], ["Al", 5.644, 6.526, 19.789], ["Al", 4.101, 4.178, 20.478], ["Pt", 8.096, 6.552, 20.453]]}, "run_times": ["r²SCAN relaxation of a bulk crystal, in VASP, 2 runs (8 atoms): 48 to 188 s each on 16 vCPUs (AMD EPYC).", "r²SCAN bands of a bulk crystal, in VASP (8 atoms): 1,477 s on 32 vCPUs (AMD EPYC).", "PBEsol relaxation of a bulk crystal, in VASP, 2 runs (8 atoms): 23 to 57 s each on 16 vCPUs (AMD EPYC, Intel Xeon).", "PBEsol bands of a bulk crystal, in VASP (8 atoms): 867 s on 32 vCPUs (Intel Xeon).", "RPBE relaxation of a bulk crystal, in VASP, 2 runs (8 atoms): 16 to 48 s each on 16 vCPUs (Intel Xeon).", "RPBE bands of a bulk crystal, in VASP (8 atoms): 452 s on 32 vCPUs (AMD EPYC).", "PBEsol bands with spin–orbit coupling of a bulk crystal, in VASP (8 atoms): 1,218 s on 32 vCPUs (Intel Xeon).", "PBEsol relaxation of a film, in VASP, 2 runs (24 atoms): 374 to 602 s each on 32 vCPUs (Intel Xeon).", "r²SCAN relaxation of a film, in VASP (24 atoms): 1,296 s on 32 vCPUs (AMD EPYC).", "r²SCAN single point of a film, in VASP, 2 runs (24 atoms): 984 to 1,174 s each on 32 vCPUs (AMD EPYC).", "r²SCAN bands of a film, in VASP (24 atoms): 1,932 s on 32 vCPUs (AMD EPYC).", "r²SCAN single point of a bulk crystal, in VASP (8 atoms): 227 s on 16 vCPUs (AMD EPYC).", "PBEsol bands of a film, in VASP (24 atoms): 953 s on 32 vCPUs (AMD EPYC).", "PBEsol single point of a bulk crystal, in VASP (8 atoms): 63 s on 16 vCPUs (Intel Xeon).", "RPBE bands of a film, in VASP (24 atoms): 1,432 s on 32 vCPUs (Intel Xeon).", "RPBE single point of a bulk crystal, in VASP (8 atoms): 135 s on 16 vCPUs (Intel Xeon).", "PBEsol bands with spin–orbit coupling of a film, in VASP (24 atoms): 2,715 s on 32 vCPUs (AMD EPYC)."]}